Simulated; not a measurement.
{"step": "Si–O + H₂ → Si–H + H–O", "site": "one of the stack's own Si–O bonds", "place": "2.7 Å into the amorphous SiO₂ from interface 1, amorphous La₂O₃ under amorphous SiO₂", "stack": "amorphous La₂O₃ on amorphous SiO₂", "series": ["the reactions of one bond (at Si124–O60, one of the stack's own Si–O bonds) in a stack of amorphous La₂O₃ on amorphous SiO₂, by the reagent", "the step X–Y + H₂ → X–H + H–Y (X and Y are the bond's own atoms), at the bonds of one interface in a stack of amorphous La₂O₃ on amorphous SiO₂, at interface 1, amorphous La₂O₃ under amorphous SiO₂"], "model": "The clean cell has 195 atoms and is 11.0 × 11.0 Å in the plane. It repeats 13 Å of amorphous La₂O₃ and 13 Å of amorphous SiO₂, with no vacuum. The periodic stack has 13 Å of amorphous La₂O₃ and 13 Å of amorphous SiO₂, with two abrupt interfaces and no hydrogen. Both glasses were melted and quenched together, with walls to keep their cations from mixing, on the learned potential NEP89, and then annealed on the learned potential PET-MAD, while a restraint kept the layers from polarising along the normal. This one was chosen from 8 that r²SCAN relaxed, by their energies, gaps, built-in fields and odd coordinations. r²SCAN aged it by keeping whichever of 280 local disturbances lowered it, and relaxed its atoms and its period at a fixed area. It is one model of many possible local structures.", "method": "Plane-wave PAW DFT in our DFT code, with waves that fade out about a cutoff of 510 eV and end at 561, the one k-point (¼, ¼, ¼) and 0.01 eV of Gaussian smearing. A model of springs sketched routes for this step, with its possible partners and the sides from which they meet. A learned potential followed those, and proposed 2 routes. The meta-GGA r²SCAN took a single point at each one's top, and relaxed the ends of the lowest 1, with all atoms free in a fixed lattice. It ran a climbing-image nudged elastic band of five inner images on 1 of them. The screened hybrid HSE06 then relaxed that route's ends and band again. The values in the double range-separated hybrid HISS are single points on HSE06's structures. The values in r²SCAN+rVV10 and the GGA RPBE are single points on r²SCAN's structures. The periodic images of each stage's fitted dipole are removed by this study's own model of layered dielectrics. Every functional's start, top and end were solved with a search for lower electronic states. This is one step at one site of one model, and another mechanism can be lower. The energies have no vibrations, tunnelling or temperature.", "known_errors": "Against 10 measured activation energies of H₂'s reaction with dangling bonds and of the H's loss, with zero-point terms, HSE06 was 0.35 eV off on average (16% of their size). That missed our marks, but beat predicting no change between like cases. The others' mean misses were: HISS 0.36 eV (17%), r²SCAN 0.39 eV (18%). At the Si and Ge of a channel, its barriers counted from H₂ in the gas were on average 0.33 eV too low (21%), and its energies to free an H atom 0.48 eV too high (18%). Some of the measured barriers count from H₂ dissolved in the oxide, which could move that first error by 0.1 eV (6%) either way. Those are all in Si, SiGe, SiC or SiO₂, and no other material's, passivant's or step's energy was checked. In 162 cases drawn at random, a wider search from another seed found a top over 0.1 eV lower in r²SCAN for 11, by up to 1.05 eV (65% of its barrier). In 124 cases, VASP's r²SCAN barrier on the same structures differed by 0.01 eV on average (0.9%).", "notes": ["In HSE06 and r²SCAN an atom over 5 Å away moves by over 0.4 Å between the ends, so the energies may include a change in the stack itself."], "conventions": "The reaction energy is the end's less the start's. Each is this route's own local minimum, with the reactants or the products side by side, and their lowest form can lie well under it. Atoms keep their numbers in the clean stack, but for added ones and the site's own H, which follow those, and z runs across the layers. Each near atom is given in one periodic image, so a bond may cross the cell's edge. An IAO charge is an atom's charge in our DFT code's intrinsic atomic orbitals.", "bonds_in_HSE06": {"broken": ["O60–Si124", "H196–H197"], "formed": ["La5–O183", "La36–H197", "O60–H197", "Si124–H196"]}, "barrier_eV": {"HSE06": 1.84, "HISS": 1.98, "r²SCAN": 1.87, "r²SCAN+rVV10": 1.88, "RPBE": 1.76}, "reverse_barrier_eV": {"HSE06": 1.86, "HISS": 1.99, "r²SCAN": 1.77, "r²SCAN+rVV10": 1.75, "RPBE": 1.71}, "reaction_energy_eV": {"HSE06": -0.02, "HISS": -0.01, "r²SCAN": 0.1, "r²SCAN+rVV10": 0.13, "RPBE": 0.05}, "eV over the neutral site alone and H₂ in the gas": {"start": {"HSE06": 0.56, "HISS": 0.51, "r²SCAN": 0.45, "r²SCAN+rVV10": 0.35, "RPBE": 0.82}, "top": {"HSE06": 2.4, "HISS": 2.5, "r²SCAN": 2.32, "r²SCAN+rVV10": 2.22, "RPBE": 2.58}, "end": {"HSE06": 0.54, "HISS": 0.51, "r²SCAN": 0.56, "r²SCAN+rVV10": 0.48, "RPBE": 0.87}}, "agreement_of_the_functionals": {"spread_of_the_barrier": "0.22 eV, or 12% of HSE06's barrier", "all_give_the_reaction_energy_one_sign": false}, "paths": {"HSE06": {"distance_along_it_angstrom": [0.0, 1.31, 2.17, 3.45, 4.65, 6.57, 7.05], "uncorrected_energy_eV": [0.0, 0.06, 0.06, 0.65, 1.84, 0.0, -0.02], "lengths_angstrom": {"La5–O183": [3.79, 3.77, 3.64, 3.28, 3.08, 2.89, 2.91], "La36–H197": [4.47, 3.89, 3.6, 3.26, 2.95, 2.55, 2.54], "O60–Si124": [1.67, 1.68, 1.68, 1.73, 2.28, 3.04, 3.08], "O60–H197": [2.82, 2.38, 2.38, 2.06, 1.48, 0.99, 0.99], "Si124–H196": [3.05, 2.79, 2.8, 2.3, 1.74, 1.47, 1.47], "H196–H197": [0.74, 0.73, 0.74, 0.74, 0.85, 2.07, 2.15]}}, "r²SCAN": {"distance_along_it_angstrom": [0.0, 1.2, 2.77, 3.24, 4.47, 6.36, 6.94], "uncorrected_energy_eV": [0.0, 0.07, 0.31, 0.65, 1.87, 0.14, 0.1], "lengths_angstrom": {"La5–O183": [3.77, 3.75, 3.39, 3.28, 3.08, 2.92, 2.95], "La36–H197": [4.48, 4.0, 3.41, 3.28, 2.94, 2.57, 2.54], "O60–Si124": [1.67, 1.68, 1.71, 1.73, 2.29, 3.02, 3.06], "O60–H197": [2.84, 2.46, 2.25, 2.1, 1.49, 0.99, 1.0], "Si124–H196": [3.08, 2.79, 2.56, 2.32, 1.74, 1.47, 1.47], "H196–H197": [0.74, 0.73, 0.74, 0.74, 0.85, 2.05, 2.15]}}}, "hydrogen's_vibrations_in_r²SCAN": {"moving_atoms_with_all_others_held": ["H196", "H197"], "harmonic_modes_per_cm": {"start": [248, 457, 557, 610, 719, 4456], "top": ["556i", 414, 1067, 1096, 1349, 2929], "end": [758, 837, 964, 1238, 2262, 3022], "H₂ in the gas": [4437]}, "zero_point_energy_to_add_eV": {"barrier": {"H": -0.012, "D": -0.008}, "top_over_H₂_in_the_gas": {"H": 0.15, "D": 0.11}, "reverse_barrier": {"H": -0.138, "D": -0.098}, "reaction_energy": {"H": 0.126, "D": 0.089}}}, "rates": {"about": "Estimates as (kT/h) exp(−barrier/kT), with any zero-point term above, and with no entropy or tunnelling. They are for atoms that already lie as at that end, so the supply of a reactant isn't in them. A barrier under 0.15 eV has none, nor has a path with no top between its ends, or an end that is held or that lies over a dip. The isotope ratio is from the harmonic partition functions of the modes above. An error of 0.1 eV is a factor of 18 at 125 °C, and of 6 at 400 °C.", "forward at 125 °C": {"log10_per_second": {"HSE06": -10.2, "HISS": -12.0, "r²SCAN": -10.6, "r²SCAN+rVV10": -10.7, "RPBE": -9.2}, "spread_in_decades": 2.8, "rate_over_that_with_D_for_every_moving_H": 1.7}, "forward at 400 °C": {"log10_per_second": {"HSE06": -0.5, "HISS": -1.6, "r²SCAN": -0.8, "r²SCAN+rVV10": -0.8, "RPBE": 0.1}, "spread_in_decades": 1.7, "rate_over_that_with_D_for_every_moving_H": 1.8}, "reverse at 125 °C": {"log10_per_second": {"HSE06": -8.9, "HISS": -10.5, "r²SCAN": -7.7, "r²SCAN+rVV10": -7.5, "RPBE": -7.0}, "spread_in_decades": 3.5, "rate_over_that_with_D_for_every_moving_H": 3.1}, "reverse at 400 °C": {"log10_per_second": {"HSE06": 0.3, "HISS": -0.7, "r²SCAN": 0.9, "r²SCAN+rVV10": 1.1, "RPBE": 1.4}, "spread_in_decades": 2.1, "rate_over_that_with_D_for_every_moving_H": 2.0}}, "electrons_in_HSE06": {"gap of amorphous La₂O₃, eV": 4.72, "start": {"iao_charges": {"H196": 0.01, "H197": 0.0, "O60": -0.9, "Si124": 1.81}}, "top": {"iao_charges": {"H196": -0.03, "H197": 0.18, "O60": -0.91, "Si124": 1.75}}, "end": {"iao_charges": {"H196": -0.22, "H197": 0.38, "O60": -0.81, "Si124": 1.6}}}, "ends_in_HSE06": {"start": [{"atom": "H196", "bonds_angstrom": {"H197": 0.738}}, {"atom": "H197", "bonds_angstrom": {"H196": 0.738}}, {"atom": "O60", "bonds_angstrom": {"Si99": 1.667, "Si124": 1.674, "La36": 2.796}, "bond_angles_degrees": [115.4, 120.6, 123.6]}, {"atom": "Si124", "bonds_angstrom": {"O46": 1.607, "O172": 1.612, "O148": 1.619, "O60": 1.674}, "bond_angles_degrees": [104.3, 106.0, 108.6, 109.2, 112.8, 116.0]}], "end": [{"atom": "H196", "bonds_angstrom": {"Si124": 1.469}}, {"atom": "H197", "bonds_angstrom": {"O60": 0.993, "La36": 2.536}, "bond_angles_degrees": [80.8]}, {"atom": "O60", "bonds_angstrom": {"H197": 0.993, "Si99": 1.625}, "bond_angles_degrees": [112.1]}, {"atom": "Si124", "bonds_angstrom": {"H196": 1.469, "O148": 1.62, "O46": 1.623, "O172": 1.633}, "bond_angles_degrees": [104.1, 107.4, 107.7, 111.3, 112.6, 113.3]}]}, "near_atoms_in_HSE06_angstrom": {"start": {"H197": [1.74, 0.21, 1.43], "H196": [1.32, 0.45, 0.87], "O60": [-0.34, -1.25, 0.19], "Si124": [-1.63, -0.23, 0.49], "O157": [1.87, 0.11, -1.4], "O148": [-1.78, -0.23, 2.11], "Si99": [0.37, -2.2, 1.36], "O46": [-1.33, 1.3, 0.08], "O150": [0.53, -1.3, 2.69], "O172": [-2.91, -0.75, -0.34], "La36": [0.41, -1.48, -2.49], "Si111": [-0.54, -0.17, 3.16], "Si120": [3.31, 0.17, -0.68], "O38": [-0.5, 3.61, -0.79], "O133": [0.11, 1.29, 3.22], "Si102": [-1.79, 2.6, -0.78], "O136": [1.66, 2.77, 1.69], "O80": [3.65, -1.01, 0.4], "O145": [1.82, -2.78, 0.94], "O181": [-1.88, -2.51, -2.04], "O63": [-2.28, 2.11, -2.22], "O43": [-0.72, -3.36, 1.65], "O161": [3.5, 1.58, 0.13], "Si106": [-3.27, -1.96, -1.43], "Si96": [1.35, 2.3, 3.2], "Si101": [2.88, 2.97, 0.65], "O151": [2.15, -3.13, -2.09], "Si113": [3.43, -2.44, 1.1], "O44": [2.68, 1.57, 3.82], "O183": [-2.96, 3.51, -0.08], "La5": [-1.85, -4.97, -2.69]}, "top, those over 0.1 Å from the start": {"H197": [0.0, 0.0, 0.0], "H196": [-0.23, 0.82, 0.02], "O60": [-0.19, -1.46, 0.02], "Si124": [-1.76, 0.13, 0.48], "O148": [-1.66, -0.25, 2.03], "Si99": [0.45, -2.29, 1.26], "O46": [-2.15, 1.69, 0.41], "O150": [0.69, -1.24, 2.5], "O172": [-2.77, -0.64, -0.49], "Si111": [-0.41, -0.21, 3.08], "O38": [-0.32, 3.34, -0.6], "Si102": [-1.86, 2.83, -0.74], "O136": [1.71, 2.69, 1.64], "O80": [3.47, -0.95, 0.52], "O145": [1.9, -2.97, 1.01], "O181": [-1.91, -2.52, -2.15], "O63": [-2.25, 2.21, -2.16], "Si106": [-3.24, -1.89, -1.5], "O183": [-2.74, 4.16, -0.4]}, "end, those over 0.1 Å from the start": {"H197": [0.95, -0.96, -0.2], "H196": [-0.77, 0.27, -0.58], "O60": [0.36, -1.74, -0.04], "Si124": [-1.94, 0.28, 0.31], "O157": [1.79, 0.08, -1.24], "O148": [-1.59, -0.25, 1.8], "Si99": [0.67, -2.47, 1.37], "O46": [-2.34, 1.85, 0.43], "O150": [0.71, -1.31, 2.51], "O172": [-3.12, -0.58, -0.42], "La36": [0.33, -1.5, -2.6], "Si111": [-0.43, -0.24, 2.93], "Si120": [3.26, 0.16, -0.58], "O38": [-0.36, 3.36, -0.59], "O133": [0.21, 1.21, 3.11], "Si102": [-1.9, 2.89, -0.76], "O80": [3.43, -0.95, 0.61], "O145": [2.13, -3.14, 1.31], "O181": [-1.93, -2.3, -2.14], "O63": [-2.29, 2.23, -2.17], "O43": [-0.55, -3.48, 1.65], "Si106": [-3.33, -1.81, -1.52], "Si96": [1.43, 2.24, 3.17], "Si113": [3.59, -2.4, 1.31], "O44": [2.77, 1.54, 3.79], "O183": [-2.73, 4.28, -0.53], "La5": [-1.99, -4.87, -2.66]}}, "run_times": ["r²SCAN relaxation in our DFT code (195 atoms): 94 s on 16 vCPUs (AMD EPYC).", "r²SCAN single point with a search for lower states in our DFT code, 4 runs (195 to 197 atoms): 114 to 336 s each on 16 vCPUs (AMD EPYC, AMD EPYC 9755, Intel Xeon 6975P-C).", "sketches of the reaction's routes from a model of springs: 4 s on 2 vCPUs (Intel Xeon).", "searches for saddles and their ends with a learned potential, and not DFT (197 atoms): 17 s on one shared H100.", "r²SCAN single point in our DFT code, 2 runs (197 atoms): 39 to 55 s each on 16 vCPUs (AMD EPYC, Intel Xeon).", "r²SCAN relaxation of a reaction's end in our DFT code, 2 runs (197 atoms): 228 to 544 s each on 16 vCPUs (Intel Xeon).", "r²SCAN elastic band in our DFT code (197 atoms): 914 s on 16 vCPUs (AMD EPYC).", "HSE06 relaxation in our DFT code (195 atoms): 438 s on 16 vCPUs (AMD EPYC).", "HSE06 single point with a search for lower states in our DFT code (195 atoms): 28 s on one H200.", "HSE06 relaxation of a reaction's end in our DFT code, 2 runs (197 atoms): 580 to 1,032 s each on 16 vCPUs (Intel Xeon).", "HSE06 elastic band in our DFT code (197 atoms): 3,789 s on 32 vCPUs (Intel Xeon).", "HSE06 single point with a search for lower states in our DFT code, 2 runs (197 atoms): 897 to 961 s each on 32 vCPUs (AMD EPYC 9755, Intel Xeon).", "HSE06 single point with a search for lower states in our DFT code (197 atoms): 31 s on one H100.", "HISS single point with a search for lower states in our DFT code, 2 runs (197 atoms): 44 to 45 s each on one H100.", "HISS single point with a search for lower states in our DFT code (195 atoms): 43 s on one H200.", "HISS single point with a search for lower states in our DFT code (197 atoms): 1,073 s on 32 vCPUs (AMD EPYC 9755).", "RPBE single point with a search for lower states in our DFT code, 4 runs (195 to 197 atoms): 129 to 215 s each on 16 vCPUs (AMD EPYC 9755, Intel Xeon 6975P-C).", "r²SCAN+rVV10 single point with a search for lower states in our DFT code, 4 runs (195 to 197 atoms): 198 to 338 s each on 16 vCPUs (AMD EPYC 9755, Intel Xeon 6975P-C).", "r²SCAN displacements of hydrogen in our DFT code, 3 runs (197 atoms): 256 to 535 s each on 16 vCPUs (AMD EPYC, Intel Xeon)."]}